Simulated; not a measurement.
{"formula": "CaSeO4", "space_group": "P2_1/c", "property": "electric field gradients and quadrupole couplings", "method": {"name": "r²SCAN", "program": "dft", "known_error": "In our tests on 74 crystals, 83 quadrupole couplings of various elements lay typically 10% from the measured ones, and within 25% four times in five, though small ones can be far off."}, "notes": ["The gradients are for atoms at rest. Vzz is the tensor's principal value of largest size. A coupling is the size of eQVzz/h, for the isotope's tabulated quadrupole moment Q (Stone, IAEA, INDC(NDS)-0833, 2021). A site's number counts its element's sites in the structure's order.", "The remaining notes are on the crystal's structure and ground state.", "A crystal with this formula and space group has been made, but this one began from another, predicted structure, and needn't have the same arrangement of atoms.", "The gap in r²SCAN is typically 20 to 30% too narrow, by our tests."], "caution": "Some of these results are doubtful; see the notes after them.", "values": {"sites": {"Ca": {"Vzz_1e21_V_per_m2": -1.41, "asymmetry": 0.93, "isotope": "43Ca", "quadrupole_coupling_size_MHz": 1.39, "highest_NQR_line_MHz": 0.271}, "Se": {"Vzz_1e21_V_per_m2": 2.86, "asymmetry": 0.19}, "O1": {"Vzz_1e21_V_per_m2": 16.7, "asymmetry": 0.08, "Vzz_axis": "towards a neighbouring Se", "isotope": "17O", "quadrupole_coupling_size_MHz": 10.4, "highest_NQR_line_MHz": 3.1}, "O2": {"Vzz_1e21_V_per_m2": 17.4, "asymmetry": 0.05, "Vzz_axis": "towards a neighbouring Se", "isotope": "17O", "quadrupole_coupling_size_MHz": 10.8, "highest_NQR_line_MHz": 3.24}, "O3": {"Vzz_1e21_V_per_m2": 17.7, "asymmetry": 0.09, "Vzz_axis": "towards a neighbouring Se", "isotope": "17O", "quadrupole_coupling_size_MHz": 10.9, "highest_NQR_line_MHz": 3.27}, "O4": {"Vzz_1e21_V_per_m2": 16.8, "asymmetry": 0.09, "Vzz_axis": "towards a neighbouring Se", "isotope": "17O", "quadrupole_coupling_size_MHz": 10.4, "highest_NQR_line_MHz": 3.11}}}, "structure": {"cell": {"a": 6.901, "b": 6.005, "c": 9.687, "beta": 121.35}, "sites": [["Ca", "4e", 0.1967, 0.1382, 0.3628], ["Se", "4e", 0.2308, 0.7012, 0.5545], ["O", "4e", 0.0026, 0.6875, 0.8949], ["O", "4e", 0.1754, 0.687, 0.7001], ["O", "4e", 0.2953, 0.0402, 0.0143], ["O", "4e", 0.4317, 0.6151, 0.0958]], "relaxed_in": "r²SCAN", "starting_structure": "a calculated one from the Alexandria database"}, "ground_state": {"method": "r²SCAN", "program": "dft", "energy_above_hull_meV_per_atom": 31, "magnetic_order": "none"}, "notes_on_the_results": {"notes": ["By Löwdin's projections, O2's p orbital along the axis of Vzz holds 1.37 electrons, and the two across it 1.80 each on average; O3's p orbital along the axis of Vzz holds 1.37 electrons, and the two across it 1.80 each on average; O4's p orbital along the axis of Vzz holds 1.38 electrons, and the two across it 1.80 each on average. These counts move charge from anions to cations, so they compare only between sites with like neighbours, and to about 0.03 electron. In our tests such counts followed large changes of a gradient, but not always those of about 10%.", "Where the asymmetry is near 1, Vzz's sign and axis say little.", "The remaining notes are on the crystal's structure and ground state.", "The crystal lies 31 meV per atom above another structure of this formula, one from the Materials Project in space group Cmce."]}, "run_times": {"this_property": ["r²SCAN single point with electric field gradients (24 atoms, 120 k-points): 12 s on 16 vCPUs (Intel Xeon).", "r²SCAN single point (24 atoms, 120 k-points): 27 s on 16 vCPUs (Intel Xeon).", "Together these used 10 vCPU-minutes."]}}